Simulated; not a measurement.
{"series": "Core levels after adsorption of AlH3(NMe3) on the close-packed faces of bare metals", "what_changes": "the metal", "about": "These values are gathered from the members' own records, and the series may have further members that aren't given here. A pair of members is compared in the methods that have both. The methods disagree on it if two put it in opposite orders, each by more than any stated margin, and it's otherwise too close to tell if one is within that margin. Signs are counted likewise. A percentage is null where the mean size is within the margin. Agreement between methods doesn't show that they're right.", "quantities": [{"quantity": "Al 2p3/2 binding energy from the Fermi level, in eV", "methods_and_checks": ["Plane-wave PAW DFT in VASP 6.6.1, as the difference of total energies with and without a core hole, corrected on a surface for the hole's periodic images. Each functional takes the same structure, which r²SCAN+rVV10 in our DFT code relaxed, mostly from a learned potential's proposal. Each element's binding energies are tied to one measured line, so the functionals' agreement on their size shows little, and it's their changes between members that test them. The runs have a frozen core, and on our test molecules r²SCAN's 2p shifts of Al, Si, P and S were on average 6 to 7% larger than all-electron PySCF's, by up to 0.6 eV, and some metals' were off by as large a share or more. A small shift whose initial- and final-state parts nearly cancel can be off by a larger one. A member with unlike atoms of an element gives the sort that its note names. Unless the quantity names an element, that atom can be of another element from one member to the next, as the one that binds comes first. Outside metals each face has its own zero, its vacuum level, so a change of binding energy between faces includes that of their potentials, and spectra wouldn't show it as it stands. Members can differ in their site and coverage, and their own records have the known errors."], "members": [{"member": "bare Cu(111)", "note": "2p3/2 of Al in AlH3(NMe3), bonded to 3 H and N, and to 3 Cu of the surface; its sort is unchecked against measurements", "r²SCAN": 73.31, "RPBE": 73.33, "PBEsol": 73.21}, {"member": "bare Mo(110)", "note": "2p3/2 of Al in AlH3(NMe3), bonded to 3 H and N, and to 3 Mo of the surface; its sort is unchecked against measurements", "r²SCAN": 73.21, "RPBE": 73.25, "PBEsol": 73.15}, {"member": "bare Ru(0001)", "note": "2p3/2 of Al in AlH3(NMe3), bonded to 3 H and N, and to 3 Ru of the surface; its sort is unchecked against measurements", "r²SCAN": 73.25, "RPBE": 73.28, "PBEsol": 73.17}, {"member": "bare Rh(111)", "note": "2p3/2 of Al in AlH3(NMe3), bonded to 3 H and N, and to 3 Rh of the surface; its own record has a doubt; its sort is unchecked against measurements", "r²SCAN": 73.34, "RPBE": 73.35, "PBEsol": 73.23}], "agreement": {"margin": 0.1, "all methods": {"on_each_member's_sign": {"agree": 4, "disagree": 0}, "on_each_pair's_order": {"agree": 0, "disagree": 0, "too_close_to_tell": 6}}, "RPBE against r²SCAN": {"on_each_member's_sign": {"agree": 4, "disagree": 0}, "on_each_pair's_order": {"agree": 0, "disagree": 0, "too_close_to_tell": 6}, "mean_difference": 0.025, "mean_absolute_difference_as_percent_of_the_mean_size": 0.0, "mean_absolute_difference_in_changes_between_members_as_percent_of_their_mean_size": null}, "PBEsol against r²SCAN": {"on_each_member's_sign": {"agree": 4, "disagree": 0}, "on_each_pair's_order": {"agree": 0, "disagree": 0, "too_close_to_tell": 6}, "mean_difference": -0.0875, "mean_absolute_difference_as_percent_of_the_mean_size": 0.1, "mean_absolute_difference_in_changes_between_members_as_percent_of_their_mean_size": null}}}, {"quantity": "shift from free AlH3(NMe3)'s Al bonded to 3 H and N, in eV", "methods_and_checks": ["Plane-wave PAW DFT in VASP 6.6.1, as the difference of total energies with and without a core hole, corrected on a surface for the hole's periodic images. Each functional takes the same structure, which r²SCAN+rVV10 in our DFT code relaxed, mostly from a learned potential's proposal. Each element's binding energies are tied to one measured line, so the functionals' agreement on their size shows little, and it's their changes between members that test them. The runs have a frozen core, and on our test molecules r²SCAN's 2p shifts of Al, Si, P and S were on average 6 to 7% larger than all-electron PySCF's, by up to 0.6 eV, and some metals' were off by as large a share or more. A small shift whose initial- and final-state parts nearly cancel can be off by a larger one. A member with unlike atoms of an element gives the sort that its note names. Unless the quantity names an element, that atom can be of another element from one member to the next, as the one that binds comes first. Outside metals each face has its own zero, its vacuum level, so a change of binding energy between faces includes that of their potentials, and spectra wouldn't show it as it stands. Members can differ in their site and coverage, and their own records have the known errors."], "members": [{"member": "bare Cu(111)", "note": "2p3/2 of Al in AlH3(NMe3), bonded to 3 H and N, and to 3 Cu of the surface; counted from free AlH3(NMe3)'s Al bonded to 3 H and N; its sort is unchecked against measurements", "r²SCAN": -0.32, "RPBE": -0.51, "PBEsol": -0.3}, {"member": "bare Mo(110)", "note": "2p3/2 of Al in AlH3(NMe3), bonded to 3 H and N, and to 3 Mo of the surface; counted from free AlH3(NMe3)'s Al bonded to 3 H and N; its sort is unchecked against measurements", "r²SCAN": -0.64, "RPBE": -0.76, "PBEsol": -0.54}, {"member": "bare Ru(0001)", "note": "2p3/2 of Al in AlH3(NMe3), bonded to 3 H and N, and to 3 Ru of the surface; counted from free AlH3(NMe3)'s Al bonded to 3 H and N; its sort is unchecked against measurements", "r²SCAN": -0.18, "RPBE": -0.3, "PBEsol": -0.08}, {"member": "bare Rh(111)", "note": "2p3/2 of Al in AlH3(NMe3), bonded to 3 H and N, and to 3 Rh of the surface; counted from free AlH3(NMe3)'s Al bonded to 3 H and N; its own record has a doubt; its sort is unchecked against measurements", "r²SCAN": -0.01, "RPBE": -0.13, "PBEsol": 0.1}], "agreement": {"margin": 0.1, "all methods": {"on_each_member's_sign": {"agree": 2, "disagree": 0, "too_close_to_tell": 2}, "on_each_pair's_order": {"agree": 6, "disagree": 0}}, "RPBE against r²SCAN": {"on_each_member's_sign": {"agree": 3, "disagree": 0, "too_close_to_tell": 1}, "on_each_pair's_order": {"agree": 6, "disagree": 0}, "mean_difference": -0.138, "mean_absolute_difference_as_percent_of_the_mean_size": 47.8, "mean_absolute_difference_in_changes_between_members_as_percent_of_their_mean_size": 10.3}, "PBEsol against r²SCAN": {"on_each_member's_sign": {"agree": 2, "disagree": 0, "too_close_to_tell": 2}, "on_each_pair's_order": {"agree": 6, "disagree": 0}, "mean_difference": 0.0825, "mean_absolute_difference_as_percent_of_the_mean_size": 28.7, "mean_absolute_difference_in_changes_between_members_as_percent_of_their_mean_size": 13.3}}}, {"quantity": "N 1s binding energy from the Fermi level, in eV", "methods_and_checks": ["Plane-wave PAW DFT in VASP 6.6.1, as the difference of total energies with and without a core hole, corrected on a surface for the hole's periodic images. Each functional takes the same structure, which r²SCAN+rVV10 in our DFT code relaxed, mostly from a learned potential's proposal. Each element's binding energies are tied to one measured line, so the functionals' agreement on their size shows little, and it's their changes between members that test them. The runs have a frozen core, and on our test molecules r²SCAN's 2p shifts of Al, Si, P and S were on average 6 to 7% larger than all-electron PySCF's, by up to 0.6 eV, and some metals' were off by as large a share or more. A small shift whose initial- and final-state parts nearly cancel can be off by a larger one. A member with unlike atoms of an element gives the sort that its note names. Unless the quantity names an element, that atom can be of another element from one member to the next, as the one that binds comes first. Outside metals each face has its own zero, its vacuum level, so a change of binding energy between faces includes that of their potentials, and spectra wouldn't show it as it stands. Members can differ in their site and coverage, and their own records have the known errors."], "members": [{"member": "bare Cu(111)", "note": "1s of N in AlH3(NMe3), bonded to 3 C and Al; its own record has a doubt; its sort is unchecked against measurements. With a hole in every cell the work function is under 2 eV, so the species probably draws too many electrons.", "r²SCAN": 401.43, "RPBE": 401.49, "PBEsol": 401.46}, {"member": "bare Mo(110)", "note": "1s of N in AlH3(NMe3), bonded to 3 C and Al; its own record has a doubt; its sort is unchecked against measurements. With a hole in every cell the work function is under 2 eV, so the species probably draws too many electrons.", "r²SCAN": 402.11, "RPBE": 402.12, "PBEsol": 402.13}, {"member": "bare Ru(0001)", "note": "1s of N in AlH3(NMe3), bonded to 3 C and Al; its own record has a doubt; its sort is unchecked against measurements. With a hole in every cell the work function is under 2 eV, so the species probably draws too many electrons.", "r²SCAN": 402.22, "RPBE": 402.22, "PBEsol": 402.22}, {"member": "bare Rh(111)", "note": "1s of N in AlH3(NMe3), bonded to 3 C and Al; its own record has a doubt; its sort is unchecked against measurements. With a hole in every cell the work function is under 2 eV, so the species probably draws too many electrons.", "r²SCAN": 402.25, "RPBE": 402.21, "PBEsol": 402.21}], "agreement": {"margin": 0.1, "all methods": {"on_each_member's_sign": {"agree": 4, "disagree": 0}, "on_each_pair's_order": {"agree": 3, "disagree": 0, "too_close_to_tell": 3}}, "RPBE against r²SCAN": {"on_each_member's_sign": {"agree": 4, "disagree": 0}, "on_each_pair's_order": {"agree": 3, "disagree": 0, "too_close_to_tell": 3}, "mean_difference": 0.0075, "mean_absolute_difference_as_percent_of_the_mean_size": 0.0, "mean_absolute_difference_in_changes_between_members_as_percent_of_their_mean_size": 12.1}, "PBEsol against r²SCAN": {"on_each_member's_sign": {"agree": 4, "disagree": 0}, "on_each_pair's_order": {"agree": 3, "disagree": 0, "too_close_to_tell": 3}, "mean_difference": 0.0025, "mean_absolute_difference_as_percent_of_the_mean_size": 0.0, "mean_absolute_difference_in_changes_between_members_as_percent_of_their_mean_size": 8.9}}}, {"quantity": "shift from free AlH3(NMe3)'s N bonded to 3 C and Al, in eV", "methods_and_checks": ["Plane-wave PAW DFT in VASP 6.6.1, as the difference of total energies with and without a core hole, corrected on a surface for the hole's periodic images. Each functional takes the same structure, which r²SCAN+rVV10 in our DFT code relaxed, mostly from a learned potential's proposal. Each element's binding energies are tied to one measured line, so the functionals' agreement on their size shows little, and it's their changes between members that test them. The runs have a frozen core, and on our test molecules r²SCAN's 2p shifts of Al, Si, P and S were on average 6 to 7% larger than all-electron PySCF's, by up to 0.6 eV, and some metals' were off by as large a share or more. A small shift whose initial- and final-state parts nearly cancel can be off by a larger one. A member with unlike atoms of an element gives the sort that its note names. Unless the quantity names an element, that atom can be of another element from one member to the next, as the one that binds comes first. Outside metals each face has its own zero, its vacuum level, so a change of binding energy between faces includes that of their potentials, and spectra wouldn't show it as it stands. Members can differ in their site and coverage, and their own records have the known errors."], "members": [{"member": "bare Cu(111)", "note": "1s of N in AlH3(NMe3), bonded to 3 C and Al; counted from free AlH3(NMe3)'s N bonded to 3 C and Al; its own record has a doubt; its sort is unchecked against measurements. With a hole in every cell the work function is under 2 eV, so the species probably draws too many electrons.", "r²SCAN": -0.29, "RPBE": -0.42, "PBEsol": -0.32}, {"member": "bare Mo(110)", "note": "1s of N in AlH3(NMe3), bonded to 3 C and Al; counted from free AlH3(NMe3)'s N bonded to 3 C and Al; its own record has a doubt; its sort is unchecked against measurements. With a hole in every cell the work function is under 2 eV, so the species probably draws too many electrons.", "r²SCAN": 0.18, "RPBE": 0.04, "PBEsol": 0.17}, {"member": "bare Ru(0001)", "note": "1s of N in AlH3(NMe3), bonded to 3 C and Al; counted from free AlH3(NMe3)'s N bonded to 3 C and Al; its own record has a doubt; its sort is unchecked against measurements. With a hole in every cell the work function is under 2 eV, so the species probably draws too many electrons.", "r²SCAN": 0.7, "RPBE": 0.57, "PBEsol": 0.69}, {"member": "bare Rh(111)", "note": "1s of N in AlH3(NMe3), bonded to 3 C and Al; counted from free AlH3(NMe3)'s N bonded to 3 C and Al; its own record has a doubt; its sort is unchecked against measurements. With a hole in every cell the work function is under 2 eV, so the species probably draws too many electrons.", "r²SCAN": 0.82, "RPBE": 0.66, "PBEsol": 0.79}], "agreement": {"margin": 0.1, "all methods": {"on_each_member's_sign": {"agree": 3, "disagree": 0, "too_close_to_tell": 1}, "on_each_pair's_order": {"agree": 5, "disagree": 0, "too_close_to_tell": 1}}, "RPBE against r²SCAN": {"on_each_member's_sign": {"agree": 3, "disagree": 0, "too_close_to_tell": 1}, "on_each_pair's_order": {"agree": 5, "disagree": 0, "too_close_to_tell": 1}, "mean_difference": -0.14, "mean_absolute_difference_as_percent_of_the_mean_size": 28.1, "mean_absolute_difference_in_changes_between_members_as_percent_of_their_mean_size": 2.6}, "PBEsol against r²SCAN": {"on_each_member's_sign": {"agree": 4, "disagree": 0}, "on_each_pair's_order": {"agree": 5, "disagree": 0, "too_close_to_tell": 1}, "mean_difference": -0.02, "mean_absolute_difference_as_percent_of_the_mean_size": 4.0, "mean_absolute_difference_in_changes_between_members_as_percent_of_their_mean_size": 2.1}}}, {"quantity": "C 1s binding energy from the Fermi level, in eV", "methods_and_checks": ["Plane-wave PAW DFT in VASP 6.6.1, as the difference of total energies with and without a core hole, corrected on a surface for the hole's periodic images. Each functional takes the same structure, which r²SCAN+rVV10 in our DFT code relaxed, mostly from a learned potential's proposal. Each element's binding energies are tied to one measured line, so the functionals' agreement on their size shows little, and it's their changes between members that test them. The runs have a frozen core, and on our test molecules r²SCAN's 2p shifts of Al, Si, P and S were on average 6 to 7% larger than all-electron PySCF's, by up to 0.6 eV, and some metals' were off by as large a share or more. A small shift whose initial- and final-state parts nearly cancel can be off by a larger one. A member with unlike atoms of an element gives the sort that its note names. Unless the quantity names an element, that atom can be of another element from one member to the next, as the one that binds comes first. Outside metals each face has its own zero, its vacuum level, so a change of binding energy between faces includes that of their potentials, and spectra wouldn't show it as it stands. Members can differ in their site and coverage, and their own records have the known errors."], "members": [{"member": "bare Cu(111)", "note": "1s of C in AlH3(NMe3), bonded to 3 H and N; its own record has a doubt; its sort is unchecked against measurements. With a hole in every cell the work function is under 2 eV, so the species probably draws too many electrons.", "r²SCAN": 287.24, "RPBE": 287.12, "PBEsol": 287.05}, {"member": "bare Mo(110)", "note": "1s of C in AlH3(NMe3), bonded to 3 H and N; its own record has a doubt; its sort is unchecked against measurements. With a hole in every cell the work function is under 2 eV, so the species probably draws too many electrons.", "r²SCAN": 287.57, "RPBE": 287.45, "PBEsol": 287.39}, {"member": "bare Ru(0001)", "note": "1s of C in AlH3(NMe3), bonded to 3 H and N; its own record has a doubt; its sort is unchecked against measurements. With a hole in every cell the work function is under 2 eV, so the species probably draws too many electrons.", "r²SCAN": 287.59, "RPBE": 287.46, "PBEsol": 287.39}, {"member": "bare Rh(111)", "note": "1s of C in AlH3(NMe3), bonded to 3 H and N; its own record has a doubt; its sort is unchecked against measurements. With a hole in every cell the work function is under 2 eV, so the species probably draws too many electrons.", "r²SCAN": 287.61, "RPBE": 287.47, "PBEsol": 287.39}], "agreement": {"margin": 0.1, "all methods": {"on_each_member's_sign": {"agree": 4, "disagree": 0}, "on_each_pair's_order": {"agree": 3, "disagree": 0, "too_close_to_tell": 3}}, "RPBE against r²SCAN": {"on_each_member's_sign": {"agree": 4, "disagree": 0}, "on_each_pair's_order": {"agree": 3, "disagree": 0, "too_close_to_tell": 3}, "mean_difference": -0.127, "mean_absolute_difference_as_percent_of_the_mean_size": 0.0, "mean_absolute_difference_in_changes_between_members_as_percent_of_their_mean_size": 6.2}, "PBEsol against r²SCAN": {"on_each_member's_sign": {"agree": 4, "disagree": 0}, "on_each_pair's_order": {"agree": 3, "disagree": 0, "too_close_to_tell": 3}, "mean_difference": -0.198, "mean_absolute_difference_as_percent_of_the_mean_size": 0.1, "mean_absolute_difference_in_changes_between_members_as_percent_of_their_mean_size": 11.5}}}, {"quantity": "shift from free AlH3(NMe3)'s C bonded to 3 H and N, in eV", "methods_and_checks": ["Plane-wave PAW DFT in VASP 6.6.1, as the difference of total energies with and without a core hole, corrected on a surface for the hole's periodic images. Each functional takes the same structure, which r²SCAN+rVV10 in our DFT code relaxed, mostly from a learned potential's proposal. Each element's binding energies are tied to one measured line, so the functionals' agreement on their size shows little, and it's their changes between members that test them. The runs have a frozen core, and on our test molecules r²SCAN's 2p shifts of Al, Si, P and S were on average 6 to 7% larger than all-electron PySCF's, by up to 0.6 eV, and some metals' were off by as large a share or more. A small shift whose initial- and final-state parts nearly cancel can be off by a larger one. A member with unlike atoms of an element gives the sort that its note names. Unless the quantity names an element, that atom can be of another element from one member to the next, as the one that binds comes first. Outside metals each face has its own zero, its vacuum level, so a change of binding energy between faces includes that of their potentials, and spectra wouldn't show it as it stands. Members can differ in their site and coverage, and their own records have the known errors."], "members": [{"member": "bare Cu(111)", "note": "1s of C in AlH3(NMe3), bonded to 3 H and N; counted from free AlH3(NMe3)'s C bonded to 3 H and N; its own record has a doubt; its sort is unchecked against measurements. With a hole in every cell the work function is under 2 eV, so the species probably draws too many electrons.", "r²SCAN": -0.05, "RPBE": -0.33, "PBEsol": -0.14}, {"member": "bare Mo(110)", "note": "1s of C in AlH3(NMe3), bonded to 3 H and N; counted from free AlH3(NMe3)'s C bonded to 3 H and N; its own record has a doubt; its sort is unchecked against measurements. With a hole in every cell the work function is under 2 eV, so the species probably draws too many electrons.", "r²SCAN": 0.06, "RPBE": -0.17, "PBEsol": 0.02}, {"member": "bare Ru(0001)", "note": "1s of C in AlH3(NMe3), bonded to 3 H and N; counted from free AlH3(NMe3)'s C bonded to 3 H and N; its own record has a doubt; its sort is unchecked against measurements. With a hole in every cell the work function is under 2 eV, so the species probably draws too many electrons.", "r²SCAN": 0.5, "RPBE": 0.27, "PBEsol": 0.46}, {"member": "bare Rh(111)", "note": "1s of C in AlH3(NMe3), bonded to 3 H and N; counted from free AlH3(NMe3)'s C bonded to 3 H and N; its own record has a doubt; its sort is unchecked against measurements. With a hole in every cell the work function is under 2 eV, so the species probably draws too many electrons.", "r²SCAN": 0.61, "RPBE": 0.38, "PBEsol": 0.58}], "agreement": {"margin": 0.1, "all methods": {"on_each_member's_sign": {"agree": 2, "disagree": 0, "too_close_to_tell": 2}, "on_each_pair's_order": {"agree": 6, "disagree": 0}}, "RPBE against r²SCAN": {"on_each_member's_sign": {"agree": 2, "disagree": 0, "too_close_to_tell": 2}, "on_each_pair's_order": {"agree": 6, "disagree": 0}, "mean_difference": -0.242, "mean_absolute_difference_as_percent_of_the_mean_size": 79.5, "mean_absolute_difference_in_changes_between_members_as_percent_of_their_mean_size": 6.2}, "PBEsol against r²SCAN": {"on_each_member's_sign": {"agree": 2, "disagree": 0, "too_close_to_tell": 2}, "on_each_pair's_order": {"agree": 6, "disagree": 0}, "mean_difference": -0.05, "mean_absolute_difference_as_percent_of_the_mean_size": 16.4, "mean_absolute_difference_in_changes_between_members_as_percent_of_their_mean_size": 7.4}}}, {"quantity": "shift from the substrate's own line, of a surface atom that the species has changed, in eV", "methods_and_checks": ["Plane-wave PAW DFT in VASP 6.6.1, as the difference of total energies with and without a core hole, corrected on a surface for the hole's periodic images. Each functional takes the same structure, which r²SCAN+rVV10 in our DFT code relaxed, mostly from a learned potential's proposal. Each element's binding energies are tied to one measured line, so the functionals' agreement on their size shows little, and it's their changes between members that test them. The runs have a frozen core, and on our test molecules r²SCAN's 2p shifts of Al, Si, P and S were on average 6 to 7% larger than all-electron PySCF's, by up to 0.6 eV, and some metals' were off by as large a share or more. A small shift whose initial- and final-state parts nearly cancel can be off by a larger one. A member with unlike atoms of an element gives the sort that its note names. Unless the quantity names an element, that atom can be of another element from one member to the next, as the one that binds comes first. Outside metals each face has its own zero, its vacuum level, so a change of binding energy between faces includes that of their potentials, and spectra wouldn't show it as it stands. Members can differ in their site and coverage, and their own records have the known errors."], "members": [{"member": "bare Cu(111)", "note": "2p3/2 of surface Cu bonded to H and 9 Cu, and to Al of the species; its sort is unchecked against measurements", "r²SCAN": 0.45, "RPBE": 0.44, "PBEsol": 0.45}, {"member": "bare Mo(110)", "note": "3d5/2 of surface Mo bonded to H and 10 Mo, and to Al of the species; its sort is unchecked against measurements", "r²SCAN": -0.27, "RPBE": -0.27, "PBEsol": -0.28}, {"member": "bare Ru(0001)", "note": "3d5/2 of surface Ru bonded to H and 9 Ru, and to Al of the species; its sort is unchecked against measurements", "r²SCAN": -0.24, "RPBE": -0.24, "PBEsol": -0.26}, {"member": "bare Rh(111)", "note": "3d5/2 of surface Rh bonded to H and 9 Rh, and to Al of the species; its own record has a doubt; its sort is unchecked against measurements", "r²SCAN": 0.08, "RPBE": 0.03, "PBEsol": -0.01}], "agreement": {"margin": 0.1, "all methods": {"on_each_member's_sign": {"agree": 3, "disagree": 0, "too_close_to_tell": 1}, "on_each_pair's_order": {"agree": 5, "disagree": 0, "too_close_to_tell": 1}}, "RPBE against r²SCAN": {"on_each_member's_sign": {"agree": 3, "disagree": 0, "too_close_to_tell": 1}, "on_each_pair's_order": {"agree": 5, "disagree": 0, "too_close_to_tell": 1}, "mean_difference": -0.015, "mean_absolute_difference_as_percent_of_the_mean_size": 5.8, "mean_absolute_difference_in_changes_between_members_as_percent_of_their_mean_size": 6.5}, "PBEsol against r²SCAN": {"on_each_member's_sign": {"agree": 3, "disagree": 0, "too_close_to_tell": 1}, "on_each_pair's_order": {"agree": 5, "disagree": 0, "too_close_to_tell": 1}, "mean_difference": -0.03, "mean_absolute_difference_as_percent_of_the_mean_size": 11.5, "mean_absolute_difference_in_changes_between_members_as_percent_of_their_mean_size": 11.3}}}]}